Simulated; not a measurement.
{"formula": "Pt2Cu5Al", "space_group": "Pbam", "property": "Bader charges", "method": {"name": "r²SCAN, with Bader's analysis of the density", "program": "our DFT code", "known_error": "In our tests on over 100 crystals, our DFT code's and VASP's mean charges of an element differed by 0.01 e in the median, and by about 0.3 e at most, in perchlorates, where our DFT code's match a calculation with all the electrons."}, "notes": ["Sites are numbered by element in the order of the structure's list, and are given only where an element's atoms differ by 0.05 e or more.", "A Bader charge is not an oxidation state: in a salt it's usually smaller, and in an alloy it also counts how the atoms share the space.", "Our own script averages the atoms' charges, and gives any maximum of the density on a bond between two like atoms of a non-metal or metalloid to those atoms.", "Electrons between the atoms, as in an electride, count as an atom's unless the density has a maximum there.", "The values leave out spin–orbit coupling."], "values": {"mean_charges_e": {"Pt": -1.29, "Cu": 0.11, "Al": 2.04}, "charges_of_unlike_sites_e": {"Cu1": 0.06, "Cu2": 0.11, "Cu3": 0.13}, "mean_basin_volumes_Å3": {"Pt": 19.9, "Cu": 11.3, "Al": 5.5}}, "structure": {"cell": {"a": 5.261, "b": 10.501, "c": 3.682}, "sites": [["Pt", "4g", 0.2294, 0.3807, 0], ["Cu", "2b", 0, 0, 0.5], ["Cu", "4g", 0.2277, 0.131, 0], ["Cu", "4h", 0.0204, 0.7507, 0.5], ["Al", "2d", 0, 0.5, 0.5]], "relaxed_in": "r²SCAN", "starting_structure": "a calculated one from the Alexandria database"}, "ground_state": {"method": "r²SCAN", "program": "our DFT code", "energy_above_hull_meV_per_atom": 9, "magnetic_order": "none"}, "run_times": {"this_property": ["Our DFT code, r²SCAN single point with Bader charges (16 atoms, 420 k-points): 37 s on 16 vCPUs (Intel Xeon)."]}}